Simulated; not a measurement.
{"formula": "BiMgTeO6", "space_group": "P-31c", "property": "orbital make-up of the electronic states", "method": {"name": "r²SCAN, with Löwdin's projections of the states", "program": "our DFT code", "known_error": "In our tests on 61 crystals, our DFT code and VASP agreed within 0.05 eV on a centre and 1 point on a share nine times in ten, but another choice of orbitals often changes a share by 10 to 60% of itself, and typically moves a centre by 0.1 eV, or by 0.3 for an early metal's d and 0.7 for a metal's p."}, "notes": ["Our DFT code projects the states on free atoms' orbitals, made orthogonal by Löwdin's method, and our own script averages over energy, so counts and shares are approximate.", "A shell's centre is the mean energy of the middle 80% of its filled states, over all its element's atoms, and its marks are the means around their 10% and 90% points. Its count includes its share of the bonds, so a formally empty shell has one too.", "What a shell has below the lowest energy that is counted, as in the 2s bands of N, O and F, is left out, so its count can be short.", "Energies are from the Fermi level, and states are counted down to −12 eV, or −17 for Bi 6s and Te 5s. A shell may have gaps between its marks, so its centre is a mean and needn't be a level. Weight in a distant band can pull a mark far out, and the centre too.", "Densities of states are of both spins, and are converged to about 5%, except beside narrow peaks and in dips. Those at the Fermi level are averaged over about 0.1 eV, so beside a steep edge they take in its tail.", "The rest of the states lies in shells that aren't named, such as most elements' outer s, or in no orbital, as between the atoms. Most metals' empty p shells aren't projected on, so their neighbours' counts and shares take in part of that weight.", "These states are calculated without spin–orbit coupling, which would split Bi 6p and Te 5p.", "The remaining notes are on the crystal's structure and ground state.", "By the formula's charges, its Bi or Te has a partly filled s shell, so in the real crystal those ions may split into two valences and open a gap. In our tests BaBiO₃, SrBiO₃ and BiO₂ were metals with one Bi site, but had gaps in lower forms with two."], "values": {"filled_shells": {"Bi 6s": {"electrons_per_atom": 1.5, "centre_eV": -8.72, "lower_mark_eV": -11.1, "upper_mark_eV": -0.9}, "Bi 6p": {"electrons_per_atom": 1.2, "centre_eV": -4.79, "lower_mark_eV": -7.4, "upper_mark_eV": -3.0}, "Te 5s": {"electrons_per_atom": 0.7, "centre_eV": -9.94, "lower_mark_eV": -11.2, "upper_mark_eV": -7.9}, "Te 5p": {"electrons_per_atom": 1.2, "centre_eV": -5.84, "lower_mark_eV": -7.0, "upper_mark_eV": -4.1}, "O 2p": {"electrons_per_atom": 5.1, "centre_eV": -3.04, "lower_mark_eV": -6.5, "upper_mark_eV": -1.2}}, "states_at_the_fermi_level_per_eV_per_atom": 0.25, "mean_states_per_eV_per_atom_in_ranges_from_the_fermi_level": {"−1.5 to 0 eV": 0.41, "−0.3 to 0 eV": 0.22, "0 to 0.3 eV": 0.26, "0 to 1.5 eV": 0.074}, "shares_at_the_fermi_level_percent": {"O 2p": 70, "Bi 6s": 23, "Te 5p": 1, "Bi 6p": 1, "Te 5s": 1, "the rest": 5}, "states_at_the_fermi_level_per_eV_per_atom_of_its_element": {"Bi 6s": 0.52, "Bi 6p": 0.016, "Te 5s": 0.013, "Te 5p": 0.033, "O 2p": 0.26}}, "structure": {"cell": {"a": 5.231, "c": 9.376}, "sites": [["Bi", "2b", 0, 0, 0], ["Mg", "2c", "1/3", "2/3", 0.25], ["Te", "2d", "2/3", "1/3", 0.25], ["O", "12i", 0.0186, 0.3667, 0.6368]], "relaxed_in": "r²SCAN", "starting_structure": "a calculated one from the Alexandria database"}, "ground_state": {"method": "r²SCAN", "program": "our DFT code", "energy_above_hull_meV_per_atom": 57, "magnetic_order": "none"}, "notes_on_the_results": {"notes": ["Within 1.5 eV of the Fermi level the density of states, per eV and atom and averaged over about 0.1 eV, is highest (1.10) at −1.10 eV. It stays above half of that from −2.98 to −0.93 eV, which reaches beyond those 1.5 eV. Within 1.5 eV of the Fermi level it is lowest (0.000) at the upper end of that range."]}, "run_times": {"this_property": ["Our DFT code, r²SCAN single point with density of states (18 atoms, 256 k-points, 1,575-point k-mesh for the density of states): 24 s on 16 vCPUs (AMD EPYC)."]}}